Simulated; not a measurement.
{"formula": "Ca2Au5Al2", "space_group": "P4/mmm", "property": "plasma frequency and Fermi velocity", "method": {"name": "r²SCAN", "program": "The DFT code and BoltzTraP2 26.3.1", "known_error": "In our tests on 28 metals, its plasma frequencies missed the measured ones by 13% in the median and were mostly too high, most of all in the magnets Fe and FeSn, at 1.7 and 2.6 times the measured."}, "notes": ["BoltzTraP2 interpolated the bands from 720 irreducible k-points. The sums over the Fermi surface are at 300 K, without spin–orbit coupling. The plasma frequency is Drude's, unscreened. All electrons are taken to have one mean free path λ, which isn't calculated. Correlations that make electrons heavier are left out."], "values": {"plasma_frequency_eV": 5.82, "rms_fermi_velocity_1e5_m_per_s": 8.99, "resistivity_times_mean_free_path_1e-16_ohm_m2": 13.8, "lowest_plasma_frequency_eV": 4.68, "highest_plasma_frequency_eV": 6.32, "resistivity_times_mean_free_path_along_best_axis_1e-16_ohm_m2": 12.0, "resistivity_times_mean_free_path_along_worst_axis_1e-16_ohm_m2": 20.0}, "structure": {"cell": {"a": 4.599, "c": 8.646}, "sites": [["Ca", "1a", 0, 0, 0], ["Ca", "1b", 0, 0, 0.5], ["Au", "1c", 0.5, 0.5, 0], ["Au", "4i", 0, 0.5, 0.227], ["Al", "2h", 0.5, 0.5, 0.3473]], "relaxed_in": "r²SCAN", "starting_structure": "a calculated one from the Alexandria database"}, "ground_state": {"method": "r²SCAN", "program": "dft", "energy_above_hull_meV_per_atom": 86, "magnetic_order": "none"}, "notes_on_the_results": {"notes": ["The plasma frequency is 6.32 eV in the ab plane and 4.68 along c, with a root mean square of 5.82. On their own k-mesh, these sums have 0.33 states per eV and atom at the Fermi level.", "The resistivity times λ is 12.0 × 10⁻¹⁶ Ω m² in the ab plane and 20.0 along c, with a harmonic mean of 13.8."]}, "run_times": {"this_property": ["r²SCAN single point with band energies (9 atoms, 294 k-points, bands at 50 k-points): 23 s on 4 vCPUs (Intel Xeon).", "r²SCAN single point with band energies, 6 runs (9 atoms, 294 k-points): from 12 s (bands at 320 k-points) to 25 s (bands at 720 k-points) on 16 vCPUs, summing to 1.8 min.", "BoltzTraP2, band interpolation and Boltzmann transport, 4 runs (9 atoms, 6 bands): from 15 s (288 irreducible k-points) to 24 s (126 irreducible k-points) on 4 vCPUs (Intel Xeon), summing to 73 s.", "Together these used 35 vCPU-minutes."]}}